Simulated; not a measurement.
{"formula": "Li3NpPu2Te6", "space_group": "C2/m", "property": "magnetic ground state among collinear orders", "method": {"name": "r²SCAN+rVV10", "program": "dft", "known_error": "On compounds of Ce, Yb and the actinides in our tests, it told rightly whether a magnet has a net moment or is an antiferromagnet in 29 of 41, and gave moments to 30 of 43 that have no magnetic order."}, "notes": ["The moments are spins alone, and a site's is that within a sphere whose radius is about 0.4 of its atom's shortest bond.", "A label such as Te1 counts that element's sites, in the structure's order.", "The values with spin–orbit coupling rest on a further run, with no atom moved and the spins started along c. All the others leave it out. A small change in an actinide's spin doesn't show that the coupling matters little.", "A partly filled 5f shell has several states in r²SCAN, and a calculation can end in one that is up to 0.1 eV per atom above the lowest, with another gap and another ranking of the magnetic orders.", "The moments on neptunium and plutonium are the spins alone, without the orbital moment, which opposes the spin and is usually as large or larger. The real moments on neptunium and plutonium, and their order, may be quite different, or they may vanish. With five 5f electrons plutonium's real moment is about 1 μB at most, and with six it is zero, so a larger spin here doesn't mean a larger real moment."], "caution": "Some of these results are doubtful; see the notes after them.", "values": {"magnetic_order": "ferromagnetic", "kind_of_order_is_decided_in_this_method": false, "net_moment_μB_per_formula_unit": 14.0, "magnetisation_T": 0.46, "site_moments_μB": {"Np": 3.81, "Pu": 4.98, "Te1": -0.07, "Te2": -0.07}, "with_spin_orbit": {"sizes_of_spin_moments_μB": {"Np": 3.66, "Pu": 4.8}, "net_spin_moment_μB_per_formula_unit": 13.61}, "without_it_on_the_same_k_points": {"sizes_of_spin_moments_μB": {"Np": 3.8, "Pu": 4.98}, "net_spin_moment_μB_per_formula_unit": 14.0}, "list_of_orders_from_another_structure_or_filling": [{"order": "spins opposed in half of the Np–Pu pairs at 4.42 Å, none at 4.45 Å and 1/4 of the Pu–Pu pairs at 7.45 Å", "energy_meV_per_magnetic_atom": -88}, {"order": "spins opposed in half of the Np–Pu pairs at 4.42 Å, none at 4.45 Å and 3/4 of the Pu–Pu pairs at 7.45 Å", "energy_meV_per_magnetic_atom": -86}, {"order": "spins opposed in half of the Np–Pu pairs at 4.42 Å, half at 4.45 Å and all of the Pu–Pu pairs at 7.45 Å", "energy_meV_per_magnetic_atom": -86}, {"order": "spins opposed in all of the Np–Pu pairs at 4.42 Å, all at 4.45 Å and all of the Pu–Pu pairs at 7.45 Å", "energy_meV_per_magnetic_atom": -68}, {"order": "Np opposed to Pu (spins opposed in all of the Np–Pu pairs at 4.42 Å, all at 4.45 Å and none of the Pu–Pu pairs at 7.45 Å)", "energy_meV_per_magnetic_atom": -57}, {"order": "parallel spins", "energy_meV_per_magnetic_atom": 0}]}, "structure": {"cell": {"a": 7.691, "b": 13.266, "c": 7.446, "beta": 109.97}, "sites": [["Li", "2a", 0, 0, 0], ["Li", "4g", 0, 0.3337, 0], ["Np", "2d", 0, 0.5, 0.5], ["Pu", "4h", 0, 0.1668, 0.5], ["Te", "4i", 0.2514, 0, 0.7585], ["Te", "8j", 0.2475, 0.1668, 0.2402]], "relaxed_in": "r²SCAN+rVV10", "starting_structure": "a calculated one from the Alexandria database"}, "ground_state": {"method": "r²SCAN+rVV10", "program": "dft", "energy_above_hull_meV_per_atom": 1}, "notes_on_the_results": {"notes": ["By their coarse meshes of k-points, the list's energies can be several meV off.", "The magnetic order is undecided, since an order that lay near or below parallel spins in rougher runs has no final run on this structure. The values are for the lowest that has one.", "This is the lowest state found from 14 collinear starts. The list's distances and energies, per Np or Pu atom, are from rougher runs with fewer k-points, on the structure to which parallel spins first relaxed. With the two compared states relaxed and with the full k-points, the best other state lies 6.7 meV per Np or Pu atom higher. The list leaves out further states, from −78 up.", "Parallel spins gain 72 meV per Np or Pu atom by a distortion that changes the crystal's symmetry, to which an opposed order led. Much of that gain may come from another filling of the f orbitals, and not from the atoms' moves.", "Another order, which lay 21 meV per Np or Pu atom below parallel spins in the rougher runs, has no final run on this state's structure. So their lead may be smaller.", "The list is from before parallel spins gained 72 meV per Np or Pu atom, so its differences hold much of that gain, and aren't couplings of the spins.", "In r²SCAN+rVV10, a gap as narrow as this crystal's is often half the real one, or less."]}}